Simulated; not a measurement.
{"formula": "Rb2KHTe", "space_group": "P4/mmm", "property": "refractive index and optical absorption", "method": {"name": "r²SCAN+rVV10 by independent particles, moved to HSE06's gap, without excitons, local fields, phonons or spin–orbit coupling", "program": "dft", "known_error": "In our tests on 54 crystals with direct gaps over 1.2 eV, it missed the refractive index measured below the gap by 3% on average, while Abbe numbers were about a quarter too high, and absorption near the edge was often only half the measured."}, "notes": ["If p, d or f levels of Te form a band edge, spin–orbit coupling mixes them, which can brighten a weak or forbidden transition, though not one that parity forbids, and can shrink the spread between polarisations.", "The onsets share the error of HSE06's gap. In our tests on 150 semiconductors to which it gave 1 to 4 eV, HSE06 missed the measured gap by 0.3 eV on average, and was up to about 1 eV too narrow in ionic ones.", "The remaining notes are on the crystal's structure and ground state.", "The gap in r²SCAN+rVV10 is typically 20 to 30% too narrow, by our tests.", "With spin–orbit coupling a gap in r²SCAN+rVV10 is usually too narrow, so it needn't be nearer the real one than the gap without."], "caution": "Some of these results are doubtful; see the notes after them.", "structure": {"cell": {"a": 5.505, "c": 5.4}, "sites": [["Rb", "2e", 0, 0.5, 0.5], ["K", "1a", 0, 0, 0], ["H", "1b", 0, 0, 0.5], ["Te", "1c", 0.5, 0.5, 0]], "relaxed_in": "r²SCAN+rVV10", "starting_structure": "a calculated one from the Alexandria database"}, "values": {"refractive_index_at_long_wavelengths": 1.94, "electronic_permittivity": 3.75, "refractive_index_at_589_nm": 2.04, "refractive_index_at_589_nm_by_polarisation": {"across c": 2.05, "along c": 2.02}, "birefringence_at_long_wavelengths": 0.023, "birefringence_at_589_nm": 0.033, "abbe_number": 12, "onset_of_direct_absorption_at_1_per_μm_eV": 3.69, "onset_above_band_gap_eV": 0.43, "onset_of_direct_absorption_at_10_per_μm_eV": 3.9, "direct_absorption_at_589_nm_per_μm": 0, "efficiency_of_an_ideal_solar_cell_0.5_μm_thick_by_direct_absorption_percent": 0.5}, "ground_state": {"method": "r²SCAN+rVV10", "program": "dft", "energy_above_hull_meV_per_atom": 8, "magnetic_order": "none"}, "notes_on_the_results": {"notes": ["Every transition is moved up by 0.34 eV, which makes the least direct gap 3.55 eV, as in HSE06. The band gap in HSE06 is 3.26 eV, and without phonons nothing is absorbed between the two.", "The transition across r²SCAN+rVV10's least direct gap, at Γ, is forbidden or nearly so: its Kane energy 2|p|²/m is under 0.01 eV. The first transition at that point whose mean Kane energy is 1 eV or more lies 0.12 eV higher.", "Some polarisation reaches 1 per μm at 3.68 eV, and at 3.80 eV all of them do, a spread of 0.13 eV. By axis, it is first reached at 3.68 eV across c and 3.80 eV along c.", "Up to 11 eV, the mean ε₂, smoothed by 0.1 eV, has a peak of 7.1 at 4.9 eV.", "Spin–orbit coupling, which is left out, narrows the least direct gap by 0.21 eV, and may move the onsets by as much."]}, "run_times": {"this_property": ["HSE06 single point with band energies (5 atoms, 54 k-points, bands at 4 k-points): 8 s on 16 vCPUs (Intel Xeon).", "r²SCAN+rVV10 single point with independent-particle optics (5 atoms, 96 k-points, 48-point k-mesh for the optics, 51 bands, k·p interpolation between the k-points): 22 s on 4 vCPUs (Intel Xeon).", "r²SCAN+rVV10 single point with independent-particle optics (5 atoms, 96 k-points, 1 k-point for the optics, 13 empty bands): 11 s on 4 vCPUs (Intel Xeon).", "Together these used 4.3 vCPU-minutes."]}}